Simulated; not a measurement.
{"formula": "Nb2W4Si5", "space_group": "Ibam", "property": "optical response and colour of a metal", "method": {"name": "r²SCAN", "program": "dft", "known_error": "In our tests on 21 metals, its reflectance near 633 nm missed the measured one by 4 percentage points in the median, but by 19 to 28 in copper, TiN and AuAl₂, and in an earlier test by 38 in VN."}, "notes": ["The spectrum is that of independent particles, without local fields or spin–orbit coupling. The free electrons' damping isn't calculated, but taken as 0.1 eV. The transitions between bands are smeared by 0.1 eV, and their lifetimes, which would smooth peaks and dips, are left out.", "A reflectance is a flat surface's at normal incidence, and the colour is that of its mirror reflection in daylight. They and ε are means over polarisations. The film is free-standing and has that mean ε, and the sunlight is AM1.5G. The sphere is far smaller than the wavelength, and a value for a range is a mean over photon energy.", "The lowest plasmon is taken as the first energy at which ε₁ rises through zero with an ε₂ under 2, or under 5 if that zero is sharp. The strongest peak of energy loss can lie far higher. Over 8 eV ε₁ often grazes zero, so the plasmon can be many eV wide, and another zero could have counted. Its energy hasn't been tested against measurement."], "structure": {"cell": {"a": 7.752, "b": 16.297, "c": 5.095}, "sites": [["Nb", "8j", 0.1202, 0.1426, 0], ["W", "8g", 0, 0.3081, 0.25], ["W", "8j", 0.2475, 0.4385, 0], ["Si", "4a", 0, 0, 0.25], ["Si", "8j", 0.0801, 0.5633, 0], ["Si", "8j", 0.2048, 0.788, 0]], "relaxed_in": "r²SCAN", "starting_structure": "a guess, made by putting other elements into another crystal's structure, and relaxing or resizing it with learned potentials"}, "values": {"unscreened_plasma_energy_of_free_electrons_eV": 2.94, "least_unscreened_plasma_energy_over_polarisations_eV": 1.98, "polarisation_of_plasmon_and_onset": "along c", "lowest_plasmon_eV": 22.21, "interband_onset_eV": null, "reflectance_percent": {"450 nm": 47, "550 nm": 51, "633 nm": 52, "650 nm": 52}, "permittivity_at_633_nm": {"ε1": 4.5, "ε2": 20}, "interband_ε2": {"0.5 eV": 110, "0.75 eV": 65, "1 eV": 40, "1.25 eV": 27, "1.5 eV": 21, "2 eV": 20, "3 eV": 17, "5 eV": 12}, "colour_CIELAB": {"L*": 76, "a*": 0, "b*": 4, "C*": 4}, "sunlight_absorbed_by_an_opaque_piece_percent": 42, "daylight_through_a_10_nm_film_percent": 23, "width_of_hyperbolic_range_eV": 0.0, "absorption_of_a_small_sphere_in_water_um2_per_um3": {"400 to 700 nm": 12, "700 to 1350 nm": 5.5}, "mean_interband_ε2_from_800_to_2500_nm": 47}, "ground_state": {"method": "r²SCAN", "program": "dft", "energy_above_hull_meV_per_atom": 56, "magnetic_order": "none"}, "notes_on_the_results": {"notes": ["The free electrons' plasma energy is 2.94 eV (2.8 along a, 2.0 along b and 3.8 along c). The plasmon is given for light polarised along c, where the crystal conducts best. That polarisation's ε₁ first rises through zero at 2.27 eV, but with an ε₂ of 16 that is too damped to count as a plasmon. The lowest zero that is sharp, or has little loss, is the plasmon at 22.21 eV.", "For light polarised along c, the ε₂ of the transitions between bands is already over 1 at 0.3 eV, the lowest energy that is looked at, so no onset is given. A clear window, in which it stays under 1 just above the plasmon, is looked for only where the plasmon lies under 5 eV.", "At 633 nm, by axis, ε is 6.6 + 20i along a, 8.5 + 21i along b and −1.6 + 20i along c. Depending on the polarisation, it reflects 50% along a, 50% along b and 55% along c, a contrast of 6 points by the unrounded values.", "The absorption of a small sphere of it in water has no strong, clear peak between 0.5 and 5 eV, but rises to 35 μm² per μm³ by 5 eV. The sphere's plasmon needs ε₁ near −3.5 and a small ε₂.", "From 1.42 eV to 2.26 eV, ε₁ is negative for one polarisation and positive for another, and that is the widest of several such stretches. But to count as hyperbolic it has to be larger in size than ε₂ in both, and no such range is 0.05 eV wide. Within that stretch it comes nearest at 1.55 eV, where ε is 3.9 + 22i along a, 1.9 + 18i along b and −4.3 + 23i along c."]}, "run_times": {"this_property": ["r²SCAN single point with independent-particle optics (22 atoms, 192 k-points, 96-point k-mesh for the optics, 263 bands, k·p interpolation between the k-points): 96 s on 16 vCPUs (Intel Xeon)."]}}